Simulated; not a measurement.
{"formula": "YMg2Al9", "space_group": "R-3m", "property": "orbital make-up of the electronic states", "method": {"name": "r²SCAN, with Löwdin's projections of the states", "program": "our DFT code", "known_error": "In our tests on 61 crystals, our DFT code and VASP agreed within 0.05 eV on a centre and 1 point on a share nine times in ten, but another choice of orbitals often changes a share by 10 to 60% of itself, and typically moves a centre by 0.1 eV, or by 0.3 for an early metal's d and 0.7 for a metal's p."}, "notes": ["Our DFT code projects the states on free atoms' orbitals, made orthogonal by Löwdin's method, and our own script averages over energy, so counts and shares are approximate.", "A shell's centre is the mean energy of the middle 80% of its filled states, over all its element's atoms, and its marks are the means around their 10% and 90% points. Its count includes its share of the bonds, so a formally empty shell has one too.", "Energies are from the Fermi level, and states are counted down to −17 eV. A shell may have gaps between its marks, so its centre is a mean and needn't be a level. Weight in a distant band can pull a mark far out, and the centre too.", "Densities of states are of both spins, and are converged to about 5%, except beside narrow peaks and in dips. Those at the Fermi level are averaged over about 0.1 eV, so beside a steep edge they take in its tail.", "The rest of the states lies in shells that aren't named, such as most elements' outer s, or in no orbital, as between the atoms. Most metals' empty p shells aren't projected on, so their neighbours' counts and shares take in part of that weight.", "The d shell of Y is wide enough to take in part of the neighbours' states, so its weight in the filled states and at the Fermi level can be too high."], "structure": {"cell": {"a": 5.442, "c": 26.123}, "sites": [["Y", "3a", 0, 0, 0], ["Mg", "6c", 0, 0, 0.1446], ["Al", "3b", 0, 0, 0.5], ["Al", "6c", 0, 0, 0.3346], ["Al", "18h", 0.1646, 0.8354, 0.2496]], "relaxed_in": "r²SCAN", "starting_structure": "a calculated one from the Alexandria database"}, "values": {"filled_shells": {"Y 4d": {"electrons_per_atom": 2.3, "centre_eV": -2.12, "lower_mark_eV": -6.2, "upper_mark_eV": -0.3}, "Al 3p": {"electrons_per_atom": 2.3, "centre_eV": -3.89, "lower_mark_eV": -8.1, "upper_mark_eV": -0.8}}, "states_at_the_fermi_level_per_eV_per_atom": 0.44, "mean_states_per_eV_per_atom_in_ranges_from_the_fermi_level": {"−1.5 to 0 eV": 0.41, "−0.3 to 0 eV": 0.39, "0 to 0.3 eV": 0.41, "0 to 1.5 eV": 0.42}, "shares_at_the_fermi_level_percent": {"Al 3p": 50, "Y 4d": 16, "the rest": 34}, "states_at_the_fermi_level_per_eV_per_atom_of_its_element": {"Y 4d": 0.83, "Al 3p": 0.29}}, "ground_state": {"method": "r²SCAN", "program": "our DFT code", "energy_above_hull_meV_per_atom": 42, "magnetic_order": "none"}, "notes_on_the_results": {"notes": ["Within 1.5 eV of the Fermi level the density of states, per eV and atom and averaged over about 0.1 eV, is highest (0.55) at +1.45 eV. Within 1.5 eV of the Fermi level it is lowest (0.27) at the lower end of that range."]}, "run_times": {"this_property": ["Our DFT code, r²SCAN single point with density of states (12 atoms, 8×8×8 k-mesh, 14×14×14 k-mesh for the density of states): 19 s on 16 vCPUs (AMD EPYC)."]}}